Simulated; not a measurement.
{"formula": "YHfAl", "space_group": "P4/nmm", "property": "electric field gradients and quadrupole couplings", "method": {"name": "r²SCAN", "program": "dft", "known_error": "In our tests on 74 crystals, 83 quadrupole couplings of various elements lay typically 10% from the measured ones, and within 25% four times in five, though small ones can be far off."}, "notes": ["The gradients are for atoms at rest. Vzz is the tensor's principal value of largest size. A coupling is the size of eQVzz/h, for the isotope's tabulated quadrupole moment Q (Stone, IAEA, INDC(NDS)-0833, 2021).", "Spin–orbit coupling is left out, which can move the gradients at and beside Hf. In our tests it moved some heavy elements' by next to nothing, and Bi's in Bi₂Se₃ by over half."], "caution": "Some of these results are doubtful; see the notes after them.", "values": {"sites": {"Y": {"Vzz_1e21_V_per_m2": -3.37, "asymmetry": 0.0}, "Hf": {"Vzz_1e21_V_per_m2": -10.7, "asymmetry": 0.0, "isotope": "177Hf", "quadrupole_coupling_size_MHz": 869, "highest_NQR_line_MHz": 186}, "Al": {"Vzz_1e21_V_per_m2": -0.31, "asymmetry": 0.0, "Vzz_axis": "along c (towards a neighbouring Y)", "isotope": "27Al", "quadrupole_coupling_size_MHz": 1.09, "highest_NQR_line_MHz": 0.326}}}, "structure": {"origin_choice": 2, "cell": {"a": 4.3, "c": 7.975}, "sites": [["Y", "2c", 0.25, 0.25, 0.342], ["Hf", "2a", 0.75, 0.25, 0], ["Al", "2c", 0.25, 0.25, 0.7502]], "relaxed_in": "r²SCAN", "starting_structure": "a calculated one from the Alexandria database"}, "ground_state": {"method": "r²SCAN", "program": "dft", "energy_above_hull_meV_per_atom": 75, "magnetic_order": "none"}, "notes_on_the_results": {"notes": ["By Löwdin's projections, Al's p orbital along the axis of Vzz holds 0.95 electrons, and the two across it 0.87 each on average. These counts move charge from anions to cations, so they compare only between sites with like neighbours, and to about 0.03 electron. In our tests an imbalance of under 0.2 electron followed the gradient poorly.", "At Y and Hf, a coarser mesh of k-points may change the gradient by up to a quarter, or by 0.04 × 10²¹ V/m² where it is small."]}, "run_times": {"this_property": ["r²SCAN single point with electric field gradients (6 atoms, 2,700 k-points): 11 s on 16 vCPUs (AMD EPYC).", "r²SCAN single point with electric field gradients (6 atoms, 1,280 k-points): 21 s on 4 vCPUs (AMD EPYC).", "r²SCAN single point (6 atoms, 576 k-points): 16 s on 4 vCPUs (AMD EPYC).", "Together these used 5.4 vCPU-minutes."]}}